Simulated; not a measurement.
{"formula": "ScIrZn4", "space_group": "F-43m", "property": "Bader charges", "method": {"name": "r²SCAN, with Bader's analysis of the density", "program": "our DFT code", "known_error": "In our tests on over 100 crystals, our DFT code's and VASP's mean charges of an element differed by 0.01 e in the median, and by about 0.3 e at most, in perchlorates, where our DFT code's match a calculation with all the electrons."}, "notes": ["A Bader charge is not an oxidation state: in a salt it's usually smaller, and in an alloy it also counts how the atoms share the space.", "Our own script averages the atoms' charges, and gives any maximum of the density on a bond between two like atoms of a non-metal or metalloid to those atoms.", "The values leave out spin–orbit coupling.", "The remaining notes are on the crystal's structure and ground state.", "In an intermetallic compound, boride, carbide or silicide of a transition metal, the gap in r²SCAN can be too wide as well as too narrow."], "values": {"mean_charges_e": {"Sc": 1.61, "Ir": -1.37, "Zn": -0.06}, "mean_basin_volumes_Å3": {"Sc": 10.4, "Ir": 23.5, "Zn": 12.8}}, "structure": {"cell": {"a": 6.985}, "sites": [["Sc", "4a", 0, 0, 0], ["Ir", "4c", 0.25, 0.25, 0.25], ["Zn", "16e", 0.6245, 0.6245, 0.6245]], "relaxed_in": "r²SCAN", "starting_structure": "a calculated one from the Alexandria database"}, "ground_state": {"method": "r²SCAN", "program": "our DFT code", "energy_above_hull_meV_per_atom": 0, "magnetic_order": "none"}, "run_times": {"this_property": ["Our DFT code, r²SCAN single point with Bader charges (6 atoms, 432 k-points): 9 s on 4 vCPUs (AMD EPYC)."]}}